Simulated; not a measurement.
{"property": "adsorption energy", "adsorbate": "NH3", "adsorbate_name": "ammonia", "adsorbate_formula": "H3N", "surface": "Cu(100), with half a layer of Cl in fourfold hollows (c(2×2))", "series": ["Adsorption of the hydrides of C, N, O and F on Cu(100), with half a layer of Cl in fourfold hollows (c(2×2)), changing the element", "Adsorption of NHx on Cu(100), with half a layer of Cl in fourfold hollows (c(2×2)), changing the number of H"], "definition": "The energy of the slab with one adsorbate, less those of the relaxed clean slab and the free adsorbate, so that a negative one means binding. It has no zero-point, thermal or spin–orbit term.", "method": "Plane-wave PAW DFT, with a dipole correction and Gaussian smearing of 0.2 eV, extrapolated to none. r²SCAN+rVV10 relaxed the slabs at a cutoff of 570 eV with a shifted 2×2 mesh, and their energies are single points with a shifted 4×4 mesh. rev-vdW-DF2 and vdW-DF2 each relaxed the lowest structure and its references again, with no search of its own (so a looser form may be lower in it) and with the slab scaled to its own lattice, at 510 eV (570 for vdW-DF2). The free adsorbate is in a box, at Γ with 0.01 eV of smearing. The DFT code's cutoffs are the middle of a smooth edge, and its single points have its search for lower electronic states. The slab's runs have no spin.", "slab": "The slab was cut from the bulk crystal, with 4 atomic layers. The lowest 2 are held at the bulk's places. Its cell has 64 Cu and 8 Cl, and one adsorbate on one side, which is 0.99 per nm².", "search": "The learned potential PET-MAD with D3 and another learned potential proposed poses from 208 starts and 48 further moves. DFT took a few steps in 10 trials, and went on to relax 5. The search was for the whole molecule, and didn't look for its reactions, whose products may lie much lower. Starts were put in contact, so a barrier may lie between the gas and a structure here.", "known_errors": "This sort of face wasn't checked against measurements. On others r²SCAN+rVV10 mostly bound small adsorbates too strongly, with mean errors of 23% for atoms, radicals and CO on bare metals, 31% for other molecules there and 41% on bare conducting compounds. Against the RPA on its own structures, on Cu, Ru, Mo and TiN, r²SCAN+rVV10 bound molecules more strongly by 0.42 eV on average (44%, in 38 cases), and atoms and radicals by 0.45 eV (12%, in 17). rev-vdW-DF2 did so by 21% and 13%. In 70 random cases, two searches that were at least as thorough as this one differed by over 0.05 eV in five (by up to 1.2 eV, or about 50%), and in a sixth only one of them found a minimum with the molecule whole. So a lower structure is missed in a few per cent or more. In 25 cases, 1.3 to 2 times the area moved the energy by 0.02 eV on average (1%), and 0.19 at most. On ten metallic faces two more held layers moved CO's and O's energies by 0.06 eV on average (2%), and by 0.13 at most.", "adsorption_energy_eV": {"r²SCAN+rVV10": -0.17, "rev-vdW-DF2": -0.15, "vdW-DF2": -0.19}, "agreement": "The 3 functionals agree on the sign. They span 0.04 eV, or 24% of r²SCAN+rVV10's value.", "in_r²SCAN+rVV10": {"geometry": {"about": "A bond here is a distance within 0.4 Å of the sum of two covalent radii, or 0.3 Å with H.", "binding": "No atom of it is within bonding distance of the surface, and it has no ordinary hydrogen bond.", "pair_that_comes_nearest_to_a_bond_ang": {"adsorbate N to surface Cl": 3.38}, "height_of_its_lowest_N_over_the_outermost_Cl_ang": 2.32, "its_most_changed_bonds_free_and_adsorbed_ang": {"N–H": [[1.013, 1.013], [1.013, 1.013], [1.013, 1.013]]}, "largest_move_in_the_slab_but_for_H_ang": {"Cl": 0.02}, "shortest_distance_to_its_periodic_images_ang": 8.45}, "parts_of_the_energy_eV": {"straining_the_slab": 0.0, "straining_the_adsorbate": 0.0, "joining_the_two_in_those_shapes": -0.17}, "rVV10's_term_within_the_whole_eV": -0.1, "bader_charges_e": {"net_on_the_adsorbate's_atoms": 0.01}, "dipole_of_the_free_adsorbate_debye": 1.5, "work_function_clean_and_covered_eV": [5.36, 4.86], "vibrations": {"about": "Harmonic and unscaled. The slab is fixed. Modes against the surface are rough, and those under 100 cm⁻¹ aren't listed.", "free_per_cm": [3594, 3594, 3467, 1668, 1667, 1039], "adsorbed_per_cm": [3588, 3587, 3457, 1660, 1658, 1039], "change_of_zero_point_energy_on_adsorption_eV": 0.02}, "other_relaxed_structures": [{"binding": "Its N is bonded to 1 Cu of the surface. Within the slab 2 Cu–Cl bonds opened.", "closest_bonds": ["adsorbate N (which had bonds to 3 H) to surface Cu (which had 2 Cl among its neighbours), 2.10 Å"], "energy_from_the_same_zero_eV": 0.17}], "structure": {"about": "In Å, from the slab's nearest atom, with z along the outward normal.", "cell_ang": [[10.07, 0.0, 0.0], [0.0, 10.07, 0.0], [0.0, 0.0, 24.0]], "adsorbate": ["N 2.54 -0.06 2.32", "H 1.70 -0.59 2.53", "H 3.33 -0.66 2.57", "H 2.56 0.72 2.96"], "nearest_atoms_of_the_slab": ["Cl 0.00 0.00 0.00", "Cl 5.07 0.00 0.00", "Cl 2.54 -2.53 0.01", "Cl 2.54 2.53 -0.01", "Cu 1.28 -1.26 -1.64", "Cu 3.79 -1.26 -1.64", "Cu 3.79 1.26 -1.64", "Cu 1.28 1.26 -1.64", "Cu -1.24 -1.26 -1.65", "Cu 6.31 -1.26 -1.65"]}}, "as_the_other_functionals_relaxed_it": {"rev-vdW-DF2": {"lattice_longer_by_percent": 1.3, "distance_from_its_H_to_Cl_ang": 2.85}, "vdW-DF2": {"lattice_longer_by_percent": 5.4, "distance_from_its_H_to_Cl_ang": 2.9}}, "orbital_levels_from_the_vacuum_eV": {"about": "An empty level within 1.2 eV of the vacuum is left out.", "r²SCAN+rVV10": {"free_adsorbate": {"highest_filled": -6.49}}}, "runs_below": "They are those on the slab with its adsorbate, and any that ran out of memory. The references' had like inputs, and are left out with their warnings. The first steps were stopped after six on purpose, which the DFT code can call a failure.", "run_times": ["relaxations with a learned potential, and not DFT (76 atoms): 9 s on one shared H100.", "search for poses with the learned potential PET-MAD-S 1.6.0 and D3 (76 atoms): 981 s on 16 vCPUs (AMD EPYC).", "r²SCAN+rVV10 first steps from several poses in the DFT code, 3 runs (76 atoms): 410 to 946 s each on 8 vCPUs (AMD EPYC).", "r²SCAN+rVV10 relaxation, 4 runs (76 atoms): 56 to 136 s each on 8 vCPUs (AMD EPYC, Intel Xeon).", "r²SCAN+rVV10 forces at displaced structures, for vibrations, in the DFT code, 2 runs (76 atoms): 1,846 to 2,208 s each on 8 vCPUs (AMD EPYC, Intel Xeon).", "r²SCAN+rVV10 single point, 6 runs (76 atoms): 192 to 436 s each on 16 vCPUs (AMD EPYC, Intel Xeon).", "rev-vdW-DF2 relaxation (76 atoms): 438 s on 8 vCPUs (AMD EPYC).", "rev-vdW-DF2 single point (76 atoms): 76 s on 16 vCPUs (AMD EPYC).", "vdW-DF2 relaxation (76 atoms): 652 s on 8 vCPUs (Intel Xeon).", "vdW-DF2 single point (76 atoms): 126 s on 16 vCPUs (AMD EPYC)."]}